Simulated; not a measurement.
{"formula": "Ta4WRu3", "space_group": "I4/mmm", "property": "Mössbauer parameters", "of": {"nucleus": "99Ru"}, "method": {"name": "r²SCAN", "program": "dft", "known_error": "In our tests its isomer shifts missed 11 measured ones by 0.06 mm/s on average, of a range of 1.9."}, "notes": ["The parameters are for atoms at rest. Velocities are for the γ ray of 89.4 keV. The coupling is eQVzz, for the excited level's tabulated quadrupole moment Q of +231 mb (Stone, IAEA, INDC(NDS)-0833, 2021). A site's number counts its element's sites in the structure's order.", "The isomer shift is against Ru metal, from the density at the nucleus by a straight line that is fitted to the measured shifts of 11 sites. Four of those are complex ions, which we calculated in salts of our own choice. We haven't compared this nucleus's calculated couplings with measured ones.", "Spin–orbit coupling is left out, which can move the gradients at and beside Ta and W. In our tests it moved some heavy elements' by next to nothing, and Bi's in Bi₂Se₃ by over half."], "structure": {"cell": {"a": 4.492, "c": 12.652}, "sites": [["Ta", "8g", 0, 0.5, 0.1242], ["W", "2a", 0, 0, 0], ["Ru", "2b", 0, 0, 0.5], ["Ru", "4e", 0, 0, 0.2544]], "relaxed_in": "r²SCAN", "starting_structure": "a calculated one from the Alexandria database"}, "values": {"sites": {"Ru1": {"isomer_shift_mm_per_s": 0.02, "quadrupole_coupling_mm_per_s": 0.43, "Vzz_1e21_V_per_m2": 5.56, "asymmetry": 0, "Vzz_axis": "along c"}, "Ru2": {"isomer_shift_mm_per_s": -0.05, "quadrupole_coupling_mm_per_s": -0.3, "Vzz_1e21_V_per_m2": -3.86, "asymmetry": 0, "Vzz_axis": "along c"}}, "mean_isomer_shift_mm_per_s": -0.03}, "ground_state": {"method": "r²SCAN", "program": "dft", "energy_above_hull_meV_per_atom": 29, "magnetic_order": "none"}, "notes_on_the_results": {"notes": ["By Löwdin's projections, Ru1's d orbitals hold 7.26 electrons, and dxy + dx²−y² − (dxz + dyz)/2 − dz² is +0.05, with z along the axis of Vzz; Ru2's d orbitals hold 7.35 electrons, and dxy + dx²−y² − (dxz + dyz)/2 − dz² is +0.01, with z along the axis of Vzz. These counts move charge from anions to cations, so they compare only between sites with like neighbours, and to about 0.03 electron. A positive imbalance makes Vzz more positive, but uneven p orbitals, which aren't counted, often outweigh it."]}, "run_times": {"this_property": ["r²SCAN single point with electric field gradients (8 atoms, 3,087 k-points): 12 s on 16 vCPUs (AMD EPYC).", "r²SCAN single point with electric field gradients (8 atoms, 1,600 k-points): 20 s on 4 vCPUs (AMD EPYC).", "r²SCAN single point (8 atoms, 800 k-points): 19 s on 4 vCPUs (AMD EPYC).", "Together these used 5.8 vCPU-minutes."]}}